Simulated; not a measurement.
{"formula": "K6Hg3F14", "space_group": "P3", "property": "electric field gradients and quadrupole couplings", "method": {"name": "r²SCAN", "program": "dft", "known_error": "These runs use the DFT code's usual PAW data, as the ground state did."}, "notes": ["The gradients are for atoms at rest. Vzz is the tensor's principal value of largest size. A coupling is the size of eQVzz/h, for the isotope's tabulated quadrupole moment Q (Stone, IAEA, INDC(NDS)-0833, 2021). A site's number counts its element's sites in the structure's order.", "Spin–orbit coupling is left out, which can move the gradients at and beside Hg. In our tests it moved some heavy elements' by next to nothing, and Bi's in Bi₂Se₃ by over half.", "The gradients are those of the magnetic state, whose order, uneven filling of the orbitals or slight distortion can give a site a gradient or an asymmetry that the structure's symmetry forbids. Where it makes a site's atoms differ, the largest is given. An NQR line leaves out the hyperfine field of that order, which would split it.", "The remaining notes are on the crystal's structure and ground state.", "r²SCAN can choose the wrong magnetic order, or give one to a crystal that really has none."], "caution": "Some of these results are doubtful; see the notes after them.", "values": {"sites": {"K1": {"Vzz_1e21_V_per_m2": 2.11, "asymmetry": 0.55, "isotope": "39K", "quadrupole_coupling_size_MHz": 3.08, "highest_NQR_line_MHz": 1.62}, "K2": {"Vzz_1e21_V_per_m2": -2.0, "asymmetry": 0.98, "isotope": "39K", "quadrupole_coupling_size_MHz": 2.92, "highest_NQR_line_MHz": 1.68}, "Hg1": {"Vzz_1e21_V_per_m2": -21.3, "asymmetry": 0.0, "Vzz_axis": "along c (towards a neighbouring F)", "isotope": "201Hg", "quadrupole_coupling_size_MHz": 199, "highest_NQR_line_MHz": 99.6}, "Hg2": {"Vzz_1e21_V_per_m2": -18.4, "asymmetry": 0.0, "Vzz_axis": "along c (towards a neighbouring F)", "isotope": "201Hg", "quadrupole_coupling_size_MHz": 172, "highest_NQR_line_MHz": 85.9}, "Hg3": {"Vzz_1e21_V_per_m2": -0.6, "asymmetry": 0.0, "Vzz_axis": "along c", "isotope": "201Hg", "quadrupole_coupling_size_MHz": 5.6, "highest_NQR_line_MHz": 2.8}, "F1": {"Vzz_1e21_V_per_m2": 13.6, "asymmetry": 0.0}, "F2": {"Vzz_1e21_V_per_m2": 13.3, "asymmetry": 0.0}, "F3": {"Vzz_1e21_V_per_m2": 9.25, "asymmetry": 0.07}, "F4": {"Vzz_1e21_V_per_m2": 9.73, "asymmetry": 0.02}, "F5": {"Vzz_1e21_V_per_m2": 20.5, "asymmetry": 0.03}, "F6": {"Vzz_1e21_V_per_m2": 20.8, "asymmetry": 0.04}}}, "structure": {"cell": {"a": 9.155, "c": 6.141}, "sites": [["K", "3d", 0.0424, 0.4636, 0], ["K", "3d", 0.2672, 0.2194, 0.4714], ["Hg", "1a", 0, 0, 0.004], ["Hg", "1b", "1/3", "2/3", 0.5429], ["Hg", "1c", "2/3", "1/3", 0.64], ["F", "1a", 0, 0, 0.6641], ["F", "1b", "1/3", "2/3", 0.1996], ["F", "3d", 0.043, 0.2165, 0.21], ["F", "3d", 0.1804, 0.7412, 0.7423], ["F", "3d", 0.4556, 0.255, 0.8384], ["F", "3d", 0.5267, 0.1211, 0.4455]], "relaxed_in": "r²SCAN", "starting_structure": "a calculated one from the Alexandria database"}, "ground_state": {"method": "r²SCAN", "program": "dft", "energy_above_hull_meV_per_atom": 67, "magnetic_order": "ferromagnetic", "kind_of_order_is_decided_in_this_method": false}, "notes_on_the_results": {"notes": ["We haven't compared a gradient at Hg1, Hg2 and Hg3 with measurement, so the known error doesn't cover it.", "Where the asymmetry is near 1, Vzz's sign and axis say little.", "The remaining notes are on the crystal's structure and ground state.", "The magnetic order is undecided, since the lowest states are too close to rank with confidence.", "At its size, the gap in r²SCAN is typically 20 to 40% too narrow, by our tests, and can be under half the real one."]}, "run_times": {"this_property": ["r²SCAN single point with electric field gradients (23 atoms, 96 k-points, spin-polarised): 2.2 min on 4 vCPUs (Intel Xeon)."]}}